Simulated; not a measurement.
{"material": "amorphous SiO₂/largely crystalline HfO₂ with an oxide layer of 50% Lu and 50% Ti", "family": "dipole layers between amorphous silica and largely crystalline hafnia", "design": {"dopant": "Lu", "codopant": "Ti", "share": 50}, "added_cations_1e14_per_cm2": {"Lu": 3.63, "Ti": 3.63}, "method": "Learned potentials made this structure. NEP89 quenched the two films, and PET-MAD relaxed them, and then, with every mass set to 25 u, melted the middle of the stack at 5000 K, held it at 3200 K for 4.5 ps, cooled it to 1400 K in 9 ps and then to 100 K, and relaxed it. r²SCAN at 500 eV (PAW, Γ point, dipole correction) then relaxed it for up to 12 steps, towards 0.12 eV/Å. Atoms tagged 0 stayed where the potentials put them, and those tagged 2 moved as one body. The undoped stacks' and crystalline oxides' values were calculated beforehand in the DFT code, with the same PAW files. A threshold shift is the vacuum step of a blank, which is the same stack with a layer of HfO₂, less this stack's.", "check_against_measurements": "This method missed its check: for six elements, differences between mean shifts were 0.32 V off, where 0.25 was allowed and predicting no change gives 0.44. That supports a large change's direction, and not its size. The other quantities are unchecked. No measured shift was compared for Lu. Measured with Ti alone, in other stacks: about +0.25 V for 1 nm of its oxide (Maeng et al., Applied Physics Letters 96, 082905, 2010).", "limits": "There is no silicon channel, gate metal or fixed charge, and the layer was put at the interface by hand. The potentials have no explicit long-range electrostatics. PET-MAD's energies favour large dipoles more than r²SCAN's do, so it probably exaggerates differences between layers. The slab's free faces can set its gap. The melt's height is fixed by an assumed volume for each oxide, which the added thickness mostly repeats.", "note": "This is one small glass. Its step scatters from glass to glass by 0.6 to 1.2 V, depending on the layer, so only the mean of many is a prediction. A state's shares are as the DFT code divides it among the atoms, and another division would give other shares.", "zero_of_the_shifts": "The blank only adds HfO₂ to HfO₂, which should shift nothing, yet its vacuum step lies 0.26 ± 0.05 V from that of the stack with no layer, for an unknown cause. So the zero of these shifts is unsure by about that much, and those from the blank were mostly more negative than the measured ones. This layer's mean shift is negative from the blank and positive from the stack with no layer, so the calculation doesn't show which way it moves a threshold.", "threshold_shift_of_all_cells_V": {"mean": -0.128, "standard_error": 0.069, "cells": 127, "mean_from_the_stack_with_no_layer": 0.135}, "r2SCAN": {"vacuum_step_hafnia_less_silica_eV": -1.932, "slab_gap_eV": 3.279, "highest_filled_state_shares": {"O": 0.93, "Si": 0.02, "Hf": 0.0, "Ti": 0.0, "Lu": 0.04}, "lowest_empty_state_shares": {"O": 0.21, "Si": 0.02, "Hf": 0.01, "Ti": 0.77, "Lu": 0.01}, "threshold_shift_V": 0.925, "largest_force_left_eV_per_angstrom": 0.092, "dopants": {"Lu": {"effective_coordination_number": 4.95, "oxygen_bond_angstrom": 2.21, "share_of_its_oxygens_on_Si": 0.71, "share_of_its_oxygens_on_Hf": 0.24}, "Ti": {"effective_coordination_number": 3.68, "oxygen_bond_angstrom": 1.832, "share_of_its_oxygens_on_Si": 0.47, "share_of_its_oxygens_on_Hf": 0.33}}, "Si_O_Si_bridges": 38, "oxygens_on_one_Si": 20, "O_O_bonds": 0}, "structure_from_the_learned_potentials": {"cell_angstrom": [10.5, 10.5, 29.0], "elements": "O Si O Si O O O O O O Si O Si O O O O Si O Si O O O Si O O Si O O O O Si Si Si O O Si O Si O O O O O O O Si Si Si O Si O Si Si O Si O O O O Si O Si Si O O O O O O Si O O Hf O O Hf Hf Hf Hf O Hf O O Hf O Hf Hf Hf Hf O Hf O O O Hf O O Hf Hf O O O O O O O O O O O Hf Hf O O O O O Hf O Hf Hf O Hf Hf O O O Hf O O O O O O O Hf O O O O O O O Ti O Lu O O O O Ti Lu Ti O O Lu O Lu Ti O O O O O O", "tags": "0111001110100100101001000110011000001110001100011101000001111011111110112112122221121222211112211221122221221212112122212112111222211211111212111111111111111111111111", "positions_angstrom": [[3.092, 1.121, 7.647], [8.136, 8.369, 10.561], [5.327, 5.92, 9.862], [2.405, 2.091, 11.333], [2.183, 6.984, 5.855], [3.866, 6.94, 7.896], [9.458, 2.893, 10.516], [9.536, 8.322, 9.72], [2.74, 0.521, 11.672], [9.058, 6.115, 8.564], [1.736, 9.831, 11.113], [5.565, 9.463, 7.488], [1.804, 0.98, 8.612], [0.408, 6.43, 10.663], [3.583, 2.873, 5.832], [0.832, 9.074, 6.494], [7.48, 4.574, 10.109], [8.568, 6.41, 7.054], [1.704, 10.101, 9.505], [7.041, 9.083, 8.05], [3.903, 4.361, 8.129], [8.256, 9.361, 11.83], [1.005, 6.893, 8.167], [4.42, 4.039, 6.615], [9.868, 6.897, 6.165], [6.137, 5.271, 12.399], [7.082, 9.52, 12.992], [9.535, 0.22, 5.486], [8.294, 2.97, 8.115], [9.31, 2.274, 13.145], [6.754, 8.133, 13.729], [8.001, 0.454, 6.018], [0.483, 0.132, 6.22], [3.167, 1.306, 6.041], [6.786, 10.088, 5.281], [8.024, 4.979, 6.431], [1.928, 6.674, 11.181], [7.583, 6.948, 11.048], [8.288, 2.918, 14.531], [7.524, 7.674, 7.296], [7.779, 2.079, 5.84], [0.487, 0.898, 7.667], [6.983, 8.998, 9.626], [6.839, 2.556, 13.954], [7.997, 10.326, 7.548], [5.934, 3.531, 6.822], [3.774, 6.914, 6.251], [7.988, 3.08, 9.77], [10.053, 3.274, 11.973], [2.207, 8.282, 11.33], [7.532, 3.424, 6.764], [1.544, 4.199, 14.46], [3.947, 5.738, 9.003], [5.308, 9.598, 5.891], [4.627, 8.132, 5.54], [0.841, 7.464, 6.643], [4.285, 0.281, 5.474], [6.921, 2.115, 10.491], [3.628, 2.947, 12.039], [0.354, 10.173, 11.907], [4.115, 4.123, 15.965], [4.343, 5.45, 5.787], [10.273, 6.92, 9.273], [6.579, 5.655, 10.895], [8.156, 10.23, 14.097], [2.172, 5.862, 12.558], [2.044, 2.156, 9.736], [2.796, 5.886, 10.084], [1.113, 2.753, 12.068], [1.712, 0.873, 5.409], [9.28, 6.449, 16.772], [4.115, 5.091, 14.602], [3.706, 2.981, 21.713], [4.719, 8.467, 17.076], [4.438, 1.721, 17.758], [8.907, 8.227, 23.667], [1.219, 8.565, 18.405], [10.204, 2.976, 23.296], [2.292, 8.229, 22.195], [4.956, 2.977, 23.297], [6.427, 9.977, 21.905], [6.363, 0.857, 18.183], [2.398, 4.432, 19.895], [8.956, 6.476, 21.71], [9.02, 9.83, 19.585], [8.907, 1.229, 23.667], [10.204, 6.476, 23.295], [10.205, 9.976, 23.296], [7.541, 1.227, 22.192], [1.113, 4.485, 18.061], [4.942, 6.795, 18.378], [3.922, 2.781, 19.559], [2.995, 9.721, 17.942], [8.956, 9.976, 21.71], [3.658, 8.23, 23.671], [6.339, 4.985, 18.295], [8.218, 10.319, 17.654], [3.657, 4.733, 23.671], [2.291, 4.73, 22.196], [3.452, 6.256, 19.564], [2.801, 8.27, 20.034], [0.848, 4.727, 23.718], [3.657, 1.23, 23.67], [8.907, 4.728, 23.668], [1.179, 6.479, 21.906], [1.697, 1.674, 16.682], [8.958, 2.977, 21.709], [6.1, 8.226, 23.715], [5.545, 9.546, 18.836], [6.429, 2.976, 21.907], [10.28, 2.727, 18.157], [4.955, 9.976, 23.296], [10.366, 0.957, 16.814], [10.486, 5.372, 16.542], [6.1, 1.226, 23.718], [8.952, 2.069, 15.755], [1.178, 2.977, 21.908], [1.178, 9.979, 21.907], [7.542, 4.727, 22.192], [8.076, 1.174, 19.954], [2.291, 1.228, 22.196], [9.144, 6.644, 19.653], [7.825, 8.184, 20.025], [7.541, 8.227, 22.192], [3.864, 10.194, 19.686], [9.814, 7.582, 17.819], [5.281, 1.322, 19.994], [3.706, 9.978, 21.712], [4.955, 6.476, 23.296], [6.428, 6.476, 21.905], [3.707, 6.48, 21.711], [10.184, 4.879, 19.462], [6.127, 7.472, 16.118], [0.849, 8.227, 23.719], [1.789, 6.49, 18.414], [2.602, 1.3, 20.059], [8.8, 3.143, 19.487], [4.912, 4.573, 19.623], [10.453, 8.24, 20.033], [0.849, 1.226, 23.72], [3.031, 7.825, 16.16], [6.1, 4.726, 23.717], [7.698, 4.874, 20.056], [0.189, 10.456, 18.712], [3.338, 1.16, 16.199], [8.098, 5.911, 17.774], [6.595, 5.994, 14.398], [0.667, 9.374, 16.572], [9.902, 4.753, 12.465], [8.768, 7.067, 15.386], [3.039, 4.252, 17.21], [9.786, 0.323, 13.271], [5.799, 2.036, 12.254], [2.859, 4.361, 13.398], [0.908, 7.729, 14.212], [5.791, 10.21, 16.457], [0.012, 5.752, 14.187], [3.084, 10.315, 15.053], [7.561, 9.027, 15.827], [1.836, 8.842, 15.233], [7.132, 3.005, 18.304], [8.366, 4.543, 14.695], [3.906, 2.661, 15.24], [0.24, 0.339, 14.668], [5.92, 0.003, 12.578], [5.612, 4.505, 16.502]]}, "structure_after_r2SCAN": {"cell_angstrom": [10.5, 10.5, 29.0], "elements": "O Si O Si O O O O O O Si O Si O O O O Si O Si O O O Si O O Si O O O O Si Si Si O O Si O Si O O O O O O O Si Si Si O Si O Si Si O Si O O O O Si O Si Si O O O O O O Si O O Hf O O Hf Hf Hf Hf O Hf O O Hf O Hf Hf Hf Hf O Hf O O O Hf O O Hf Hf O O O O O O O O O O O Hf Hf O O O O O Hf O Hf Hf O Hf Hf O O O Hf O O O O O O O Hf O O O O O O O Ti O Lu O O O O Ti Lu Ti O O Lu O Lu Ti O O O O O O", "tags": "0111001110100100101001000110011000001110001100011101000001111011111110112112122221121222211112211221122221221212112122212112111222211211111212111111111111111111111111", "positions_angstrom": [[3.092, 1.121, 7.647], [8.152, 8.255, 10.523], [5.358, 5.89, 9.793], [2.3, 1.988, 11.327], [2.183, 6.984, 5.855], [3.866, 6.94, 7.896], [9.341, 2.582, 10.477], [9.574, 8.284, 9.734], [2.712, 0.431, 11.643], [9.058, 6.115, 8.564], [1.708, 9.746, 11.054], [5.565, 9.463, 7.488], [1.804, 0.98, 8.612], [0.386, 6.321, 10.65], [3.583, 2.873, 5.832], [0.832, 9.074, 6.494], [7.478, 4.433, 10.111], [8.568, 6.41, 7.054], [1.729, 10.066, 9.461], [7.041, 9.083, 8.05], [3.903, 4.361, 8.129], [8.262, 9.154, 11.877], [1.005, 6.893, 8.167], [4.42, 4.039, 6.615], [9.868, 6.897, 6.165], [6.053, 5.125, 12.288], [6.943, 9.239, 12.929], [9.535, 0.22, 5.486], [8.294, 2.97, 8.115], [9.15, 1.938, 13.074], [6.586, 7.844, 13.632], [8.001, 0.454, 6.018], [0.483, 0.132, 6.22], [3.167, 1.306, 6.041], [6.786, 10.088, 5.281], [8.024, 4.979, 6.431], [1.896, 6.602, 11.173], [7.586, 6.831, 10.97], [8.059, 2.507, 14.394], [7.524, 7.674, 7.296], [7.779, 2.079, 5.84], [0.487, 0.898, 7.667], [7.021, 8.972, 9.629], [6.625, 2.156, 13.766], [7.997, 10.326, 7.548], [5.934, 3.531, 6.822], [3.774, 6.914, 6.251], [7.912, 2.929, 9.73], [9.907, 2.965, 11.932], [2.177, 8.208, 11.307], [7.532, 3.424, 6.764], [1.378, 4.068, 14.363], [3.947, 5.738, 9.003], [5.308, 9.598, 5.891], [4.627, 8.132, 5.54], [0.841, 7.464, 6.643], [4.285, 0.281, 5.474], [6.772, 1.97, 10.339], [3.499, 2.879, 11.986], [0.305, 10.06, 11.822], [3.859, 3.868, 15.841], [4.343, 5.45, 5.787], [10.288, 6.878, 9.269], [6.572, 5.545, 10.829], [7.937, 9.948, 14.081], [2.142, 5.772, 12.53], [1.988, 2.142, 9.737], [2.805, 5.856, 10.088], [0.97, 2.499, 12.085], [1.712, 0.873, 5.409], [8.919, 5.915, 16.622], [3.984, 4.924, 14.562], [3.297, 2.359, 21.524], [4.421, 8.001, 16.852], [4.056, 1.256, 17.493], [8.497, 7.606, 23.479], [0.839, 7.994, 18.273], [9.794, 2.354, 23.107], [1.883, 7.607, 22.006], [4.546, 2.355, 23.109], [6.018, 9.355, 21.717], [5.992, 0.359, 17.966], [1.972, 3.804, 19.665], [8.546, 5.854, 21.521], [8.625, 9.243, 19.395], [8.497, 0.608, 23.479], [9.794, 5.854, 23.107], [9.795, 9.354, 23.108], [7.131, 0.605, 22.003], [0.72, 3.835, 17.829], [4.543, 6.244, 18.18], [3.515, 2.198, 19.371], [2.66, 9.0, 17.834], [8.546, 9.354, 21.522], [3.248, 7.608, 23.482], [5.954, 4.511, 18.191], [7.938, 9.895, 17.462], [3.248, 4.112, 23.483], [1.882, 4.108, 22.007], [3.032, 5.648, 19.317], [2.39, 7.638, 19.891], [0.438, 4.105, 23.529], [3.248, 0.608, 23.482], [8.498, 4.107, 23.48], [0.769, 5.857, 21.718], [1.264, 1.561, 16.649], [8.548, 2.355, 21.521], [5.691, 7.604, 23.527], [5.216, 9.021, 18.634], [6.019, 2.354, 21.718], [9.826, 2.12, 18.062], [4.545, 9.354, 23.108], [10.007, 0.483, 16.706], [10.138, 4.862, 16.387], [5.69, 0.605, 23.53], [8.671, 1.648, 15.633], [0.769, 2.355, 21.72], [0.769, 9.357, 21.719], [7.132, 4.105, 22.004], [7.647, 0.57, 19.795], [1.881, 0.606, 22.007], [8.8, 6.06, 19.484], [7.434, 7.575, 19.83], [7.131, 7.606, 22.004], [3.514, 9.57, 19.522], [9.408, 7.096, 17.643], [4.876, 0.757, 19.754], [3.297, 9.356, 21.523], [4.545, 5.854, 23.107], [6.018, 5.855, 21.716], [3.298, 5.858, 21.523], [9.806, 4.297, 19.231], [5.896, 7.001, 16.012], [0.44, 7.605, 23.531], [1.374, 5.933, 18.201], [2.238, 0.67, 19.859], [8.363, 2.551, 19.331], [4.507, 3.992, 19.464], [10.064, 7.639, 19.895], [0.44, 0.604, 23.531], [2.826, 7.54, 15.696], [5.69, 4.104, 23.529], [7.306, 4.301, 19.883], [-0.172, 9.884, 18.615], [2.889, 1.064, 15.976], [7.753, 5.346, 17.61], [6.406, 5.615, 14.312], [0.38, 8.919, 16.453], [9.738, 4.464, 12.36], [8.476, 6.588, 15.231], [2.788, 3.946, 17.081], [9.597, -0.035, 13.159], [5.589, 1.708, 12.042], [2.733, 4.24, 13.335], [0.524, 7.528, 13.988], [5.526, 9.695, 16.27], [-0.233, 5.483, 14.074], [2.697, 10.17, 14.947], [7.323, 8.576, 15.693], [1.51, 8.59, 15.019], [6.725, 2.44, 18.154], [8.134, 4.119, 14.564], [3.542, 2.494, 14.987], [0.028, -0.041, 14.594], [5.815, -0.331, 12.349], [5.381, 4.002, 16.373]]}, "run_times": ["melt and quench of 2 cells with the learned potential PET-MAD, 64 runs (166 atoms): 2,174 to 5,168 s each on 4 vCPUs (AMD EPYC, Intel Xeon).", "r²SCAN relaxation, 128 runs (166 atoms): 127 to 1,199 s each on 16 vCPUs (AMD EPYC, Intel Xeon).", "HSE06 single point, 3 runs (166 atoms): 508 to 997 s each on 16 vCPUs (AMD EPYC, Intel Xeon)."]}